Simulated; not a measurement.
{"title": "A matched pair for the selective deposition of P-doped Si: PCl₃, with no inhibitor, on bare Si and on SiOCH", "precursor": "PCl₃ [phosphorus trichloride]", "series": ["Selective deposition: each precursor, with no inhibitor, on two surfaces. The first is bare Si(100), with buckled dimers (p(2×2)), and the second is methylated amorphous SiO₂ (a model of SiOCH), with 2.8 Si–CH₃ and 1.4 OH per nm²", "Selective deposition: PCl₃ [phosphorus trichloride], with no inhibitor, on two surfaces. The first is bare Si(100), with buckled dimers (p(2×2)), and the second is each member in turn"], "method": "Plane-wave PAW DFT, on periodic slabs. Learned potentials quenched any glass and proposed the poses and paths, and r²SCAN+rVV10 refined the lowest, so it gives the structures, bond lengths and charges. The other functionals' energies are single points on those structures, with hybrids only where the slab has a gap. A lower pose or path may exist, and only a few sorts of first reaction were searched.", "known_errors": "Such calculations failed our test of whether they predict a measured selectivity. A kinetic rule, which we fixed beforehand, turned their energies into a call of growth on one surface, on the other, or with no selectivity. It was right for 22 of 50 published cases (44%), where always saying “no selectivity” is right for 25. Of the 25 selective cases it got 6 and had 3 backwards, and it called 9 of the other 25 selective. Where all the functionals agreed it was right for 19 of 38. On 24 further cases it got 11, as does that same guess. This tests the slabs, the energies and that rule together, and says nothing of any one energy's accuracy. The simpler comparisons of rates that are given here weren't tested themselves, and neither they nor the methods' agreement should be read as a forecast of whether or where a film grows. Each surface is one small, ideal patch, which is taken to stay as it is. A rate is that of the most reactive site that was found, however scarce, so a face with few such sites can seem as reactive as one with many. Steps, grain boundaries, dirt, later reactions, the precursor's decomposition in the gas and the growth of nuclei are left out, so a ratio of first steps' rates isn't a film's selectivity. This method's transition states missed our check against measurements: r²SCAN+rVV10 put 18 of 19, mostly of small molecules on silicon and metals, lower against the gas than experiments do, and was off by 0.38 eV on average (76% of their mean size, or 3.7 decades in a rate at 250 °C), and rev-vdW-DF2 by 0.30 eV (59%). A second check judged r²SCAN+rVV10's mean errors by pass marks that we fixed beforehand. Its measurements are mostly of small molecules, and its desorptions mostly of weakly bound ones, near 200 K. The 55 free-energy barriers to desorption from metals were 22% off, mostly too high, which passes, but is no better than guessing one value for all (rev-vdW-DF2 was 30% off, mostly too low, and misses). Without Au and Ag r²SCAN+rVV10's error is 32%, which would miss. The 31 on bare oxides and graphite were 18% off, which passes (rev-vdW-DF2 was 29% off, and misses). The 20 prefactors of desorption were 1.5 decades off, mostly too high, which only just passes, but is no better than guessing one value for all. The 16 free-energy barriers to a first reaction on metals were 26% off, mostly too low, which misses (rev-vdW-DF2 was 26% off, mostly too low, and misses). The 14 free-energy barriers to a layer's decomposition on metals were 51% off, mostly too high, which misses, and is no better than guessing one value for all (rev-vdW-DF2 was 50% off, and misses). The worst was four times too high, in a perfect layer that left its fragments no free site, and 3 more layers gave no value. The 10 chances that a precursor reacts at a collision were 4.2 decades off, too high in 8, which misses, and is no better than guessing one value for all (rev-vdW-DF2 was 4.0 decades off, too high in 8, and misses). About half of those references are our estimates from the dose that saturates a face, whereas the calculation is for its best site. The 12 chances that H₂ or CH₄ reacts at a collision with a metal were 1.6 decades off, too high in 12, which passes (rev-vdW-DF2 was 1.0 decades off, too high in 10, and passes). The 43 full layers' densities were 27% off, which misses. On metals the outcome was right for 42 of 43 molecules that react on heating, and 18 of 27 that leave whole, which misses. Another 5 of its slowest cases hadn't ended. No rate was checked for a precursor of Mo, Ru or Hf, on a native oxide, or for any precursor on a layer. The SiOCH slab may not be in its lowest form. ", "definitions": "Energies are electronic ones, in eV, with no zero-point term. A binding energy, a top and a reaction energy count from the surface and the molecule apart, and are negative where they lie lower. A reaction's top is its highest saddle, or what stands in for one, and its products may lie higher still. Its barrier is that top above the whole molecule's bound state, as it's given. No barrier was searched between that state and the gas or a path's start, so the desorption barrier is taken as the binding's size. A reaction's values are those of the site where its path was followed, and its product may lie lower at another. A table of the fastest reaction's rates takes each method's own fastest at each temperature. A star marks what is bound to the surface, and ·H a molecule or ligand that has taken up a hydrogen.", "rates": {"about": "Rates are by transition-state theory, from each named method's energies on r²SCAN+rVV10's structures, with a value for each temperature. The spread is the range of the methods' logarithms. rev-vdW-DF2 and optB88-vdW are close kin, so their agreement shows little. Gases are ideal, with their translation, rigid rotation, symmetry number and spin. Calculated vibrations are r²SCAN+rVV10's harmonic ones, of the whole molecule and of the surface's light atoms that it engages. A small imaginary one counts as real, and any under 50 cm⁻¹ is raised to that. Estimated vibrations come from a rule of ours, which turns a gas's rigid motions into soft vibrations and is fitted to calculated ones, so their prefactors are only typical ones. On 919 calculated states, most of them outside that fit, it misses the free energy's thermal part by 12% on average (about 13-fold in a rate at 280 °C), and by far more with bulky ligands, so it's shifted to match a like calculated state where there is one. Every site is taken to cover 0.2 nm², to match the calculated one, to ignore its neighbours and to trap each molecule that strikes it while it's empty. Desorption follows from that by detailed balance. “At once” marks a constant over kT/h, about 10¹³ s⁻¹, where this theory fails and no spread is given. A reaction's rate is how fast an unreacted site is converted for good, if that were its only reaction. A product can fall back until its by-product leaves, or until a further step uses it up, which is assumed to take a second. Only the time that a site spends unreacted is counted, so a rate can exceed that step's. A reaction with no barrier, whose product lies below the bound molecule, is taken straight from the gas, with no wait as that molecule, so its rate is an upper limit. The rate includes the wait for a molecule, so it can't exceed the collisions, and methods that all reach that limit may still differ on the barrier. Tunnelling, other conformers and a weakly bound molecule's free gliding are left out, so the spread isn't the whole error. These are single steps on an ideal face, and not rates of growth.", "celsius": [400, 500, 600], "pressures_Pa": {"precursor": 10}}, "surfaces": {"bare Si": {"is": "bare Si(100), with buckled dimers (p(2×2))", "note": "The p(2×2) buckling stands in for the real face's closely related c(4×2).", "slab's_band_edges_from_the_vacuum_eV": {"r²SCAN+rVV10": {"highest_filled": -5.35, "lowest_empty": -4.9}, "HSE06-D3(BJ)": {"highest_filled": -5.51, "lowest_empty": -4.7}}}, "SiOCH": {"is": "methylated amorphous SiO₂ (a model of SiOCH), with 2.8 Si–CH₃ and 1.4 OH per nm²", "note": "This is one patch of 1.5 nm² of one glass, whose sites differ from each other and from other patches'. It has strained small rings, and hollows about 5 Å deep. Its methyls are all on top, where a real low-k film also has them inside, and often pores.", "slab's_band_edges_from_the_vacuum_eV": {"r²SCAN+rVV10": {"highest_filled": -7.73, "lowest_empty": -1.43}, "HSE06-D3(BJ)": {"highest_filled": -8.57, "lowest_empty": -1.24}}}}, "precursor_on_the_clean_surfaces": {"bare Si": {"cell": "1.18 nm², 72 atoms before the gas, 2×2 k-points and 510 eV", "whole_molecule": {"held_by": "1 bond between its P and the face's Si", "shortest_distances_Å": {"its P to the face's Si": 2.3}, "binding_energy_eV": {"r²SCAN+rVV10": -1.09, "rev-vdW-DF2": -0.92, "optB88-vdW": -0.97, "HSE06-D3(BJ)": -1.28, "spread": "0.36 eV (33%)"}, "vibrations": "calculated", "desorption": {"log10_prefactor_per_second_at_500_C": 16.4, "log10_rate_constant_per_second": {"r²SCAN+rVV10": [9.5, 10.4, 11.1], "rev-vdW-DF2": [10.8, 11.5, 12.1], "optB88-vdW": [10.4, 11.2, 11.8], "HSE06-D3(BJ)": [8.1, 9.2, 10.0], "spread": [2.7, 2.3, 2.1]}}}, "fastest_reaction_by_r²SCAN+rVV10_at_500_C": {"equation": "PCl₃ → PCl₂* + Cl*", "doubts": ["Some of these results are doubtful; see the notes after them."], "sort": "scission of its P–Cl bond", "reaction_energy_eV": {"r²SCAN+rVV10": -3.23, "rev-vdW-DF2": -2.98, "optB88-vdW": -3.13, "HSE06-D3(BJ)": -3.4, "spread": "0.42 eV (13%)"}, "vibrations": "calculated", "notes_on_the_results": {"doubts": ["No barrier was found on the path to its product, so its rate is an upper limit."]}}, "log10_rate_of_the_fastest_reaction_per_site_per_second": {"r²SCAN+rVV10": [4.2, 4.2, 4.2], "rev-vdW-DF2": [4.2, 4.2, 3.9], "optB88-vdW": [4.2, 4.2, 4.1], "HSE06-D3(BJ)": [4.2, 4.2, 4.2], "spread": [0.0, 0.0, 0.3]}, "other_reactions": [{"equation": "PCl₃ → PCl* + Cl* + Cl*", "r²SCAN+rVV10": {"reaction_energy_eV": -3.91}, "notes_on_the_results": {"doubts": ["No path was found."]}}]}, "SiOCH": {"cell": "1.45 nm², 109 atoms before the gas, 1×1 k-points and 540 eV", "whole_molecule": {"held_by": "no bond or hydrogen bond, going by distances", "shortest_distances_Å": {"its Cl to the face's H": 2.62}, "bader_charge_of_the_bound_molecule_e": 0.02, "binding_energy_eV": {"r²SCAN+rVV10": -0.51, "rev-vdW-DF2": -0.48, "optB88-vdW": -0.7, "HSE06-D3(BJ)": -0.65, "ωB97M-V": -0.58, "spread": "0.22 eV (43%)"}, "vibrations": "calculated", "desorption": {"log10_rate_constant_per_second": {"r²SCAN+rVV10": [13.1, "at once", "at once"], "rev-vdW-DF2": ["at once", "at once", "at once"], "optB88-vdW": [11.7, 12.2, 12.6], "HSE06-D3(BJ)": [12.0, 12.5, 12.9], "ωB97M-V": [12.6, 13.0, "at once"]}}}, "fastest_reaction_by_r²SCAN+rVV10_at_500_C": {"equation": "O–H* + PCl₃ → O–PCl₂* + HCl", "sort": "exchange of its Cl with the face's O–H", "lengths_at_its_top_Å": {"O–H, parting": 0.98, "P–Cl, parting": 2.35, "H–Cl, forming": 2.06, "P–O, forming": 2.18}, "barrier_eV": {"r²SCAN+rVV10": 1.41, "rev-vdW-DF2": 1.32, "optB88-vdW": 1.38, "HSE06-D3(BJ)": 1.57, "ωB97M-V": 1.59, "spread": "0.27 eV (19%)"}, "top_eV": {"r²SCAN+rVV10": 0.9, "rev-vdW-DF2": 0.84, "optB88-vdW": 0.68, "HSE06-D3(BJ)": 0.91, "ωB97M-V": 1.01, "spread": "0.33 eV (37%)"}, "reaction_energy_with_the_by_product_in_the_gas_eV": {"r²SCAN+rVV10": -0.27, "rev-vdW-DF2": -0.21, "optB88-vdW": -0.32, "HSE06-D3(BJ)": -0.34, "ωB97M-V": -0.36, "spread": "0.15 eV (56%)"}, "desorption_barrier_of_the_by_product_eV": {"r²SCAN+rVV10": 0.28, "rev-vdW-DF2": 0.27, "optB88-vdW": 0.35, "HSE06-D3(BJ)": 0.31, "ωB97M-V": 0.27, "spread": "0.08 eV (29%)"}, "vibrations": "calculated", "log10_prefactor_per_second_at_500_C": 11.6}, "log10_rate_of_the_fastest_reaction_per_site_per_second": {"r²SCAN+rVV10": [-7.7, -6.7, -5.9], "rev-vdW-DF2": [-7.2, -6.3, -5.6], "optB88-vdW": [-6.0, -5.3, -4.7], "HSE06-D3(BJ)": [-7.8, -6.8, -6.0], "ωB97M-V": [-8.5, -7.4, -6.6], "spread": [2.5, 2.1, 1.9]}}}, "comparison": {"about": "These are calculated steps on ideal slabs, and no forecast of whether or where a film grows, even where the methods agree. A rule that we built on such steps called 22 of 50 published cases of selective deposition rightly (44%), where always saying “no selectivity” gets 25. What follows comes from the same states as the rates above. The precursor's uptake is how often an empty site gains it for at least a second. Where the bound molecule stays that long, every collision is assumed to count, less any that a calculated saddle before that state turns back. Otherwise it's the collisions times the chance of its likeliest reaction that leaves its central atom there. It has a range where a product can fall back or carry that atom off, or where the whole molecule, if it ignored its neighbours, would fill most sites but leaves within a second, as the further step that uses that state up takes a second or no time. Where r²SCAN+rVV10 has a by-product leave within that second, its calculated exit is the further step, and gives no range.", "log10_of_the_precursor's_uptake_on_bare Si_over_that_on_SiOCH": {"r²SCAN+rVV10": [11.9, 10.9, 10.1], "rev-vdW-DF2": [11.5, 10.5, 9.5], "optB88-vdW": [10.3, 9.5, 8.8], "HSE06-D3(BJ)": [12.0, 11.0, 10.2], "spread": [1.7, 1.5, 1.4]}, "at_500_C": "By r²SCAN+rVV10, on bare Si the precursor is taken up by reacting (PCl₃ → PCl₂* + Cl*), at about 10^4 s⁻¹. On bare Si DFT didn't search for a barrier on the way to that path's start, so the rate may be too high. On SiOCH the precursor is taken up by reacting (O–H* + PCl₃ → O–PCl₂* + HCl), at about 10^-7 s⁻¹. Its calculated uptake is at least tenfold faster on bare Si by all 4 methods."}, "run_times": {"about": "Measured hours of all the calculations that this pair draws on, most of which other records share. A card is a GPU.", "programs": ["dft", "dft", "PET-MAD-S 1.6.0", "simple-dftd3 1.7"], "r²SCAN+rVV10": {"core_hours": 57.5}, "rev-vdW-DF2": {"core_hours": 4.53}, "optB88-vdW": {"core_hours": 2.82}, "HSE06-D3(BJ)": {"core_hours": 11.85}, "ωB97M-V": {"core_hours": 12.62, "card_hours": 0.01}, "searches, and other runs": {"core_hours": 45.31, "card_hours": 0.07}}}